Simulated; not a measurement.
{"material": "amorphous SiO₂/largely crystalline HfO₂ with an oxide layer of Dy, at 3.6×10¹⁴ cations/cm²", "family": "thinner and thicker dipole layers between amorphous silica and largely crystalline hafnia", "design": {"dopant": "Dy", "codopant": null, "share": 50, "cations": 4}, "added_cations_1e14_per_cm2": {"Dy": 3.63}, "method": "Learned potentials made this structure. NEP89 quenched the two films, and PET-MAD relaxed them, and then, with every mass set to 25 u, melted the middle of the stack at 5000 K, held it at 3200 K for 4.5 ps, cooled it to 1400 K in 9 ps and then to 100 K, and relaxed it. r²SCAN in our DFT code at 500 eV (PAW, Γ point, dipole correction) then relaxed it for up to 12 steps, towards 0.12 eV/Å. Atoms tagged 0 stayed where the potentials put them, and those tagged 2 moved as one body. The undoped stacks' and crystalline oxides' values were calculated beforehand in our DFT code, with the same PAW files. A threshold shift is the vacuum step of a blank, which is the same stack with a layer of HfO₂, less this stack's. The learned potential is poor for open 4f shells, so it melted Y in place of Dy, and only the DFT relaxation tells the two apart. There Dy is trivalent, with its 4f electrons held in the core, so their levels are left out of the gap. The blank's layer has as many cations as this one. What HSE06 adds to the blank is taken from a blank with eight. No cell was tested for whether bonds still join the silica to the hafnia.", "check_against_measurements": "At this dose the method failed its check. With La, Al and Y, mean shifts from the blank were 0.165 V off, where predicting no shift gives 0.166, though the three came out in the measured order. From the stack with no layer, which wasn't the check's zero, they were 0.05 V off. The measured values were interpolated or scaled from other doses, and the other elements and quantities are unchecked at this one. Measured with Dy alone, in other stacks: about −0.25 V from a 1 nm cap, of which an unknown share reached the interface (Van Elshocht et al., Journal of Vacuum Science and Technology B 27, 209, 2009).", "limits": "There is no silicon channel, gate metal or fixed charge, and the layer was put at the interface by hand. The potentials have no explicit long-range electrostatics. PET-MAD's energies favour large dipoles more than r²SCAN's do, so it probably exaggerates differences between layers. The slab's free faces can set its gap. The melt's height is fixed by an assumed volume for each oxide, which the added thickness mostly repeats.", "note": "This is one small glass. Its step scatters from glass to glass by 0.6 to 1.2 V, depending on the layer, so only the mean of many is a prediction. A state's shares are as our DFT code divides it among the atoms, and another division would give other shares.", "caution": "Some of these results are doubtful; see the notes after them.", "zero_of_the_shifts": "The blank only adds HfO₂ to HfO₂, which should shift nothing, yet its vacuum step lies 0.21 ± 0.05 V from that of the stack with no layer, for an unknown cause. So the zero of these shifts is unsure by about that much, and those from the blank were mostly more negative than the measured ones. This layer's mean shift is negative from the blank and positive from the stack with no layer, so the calculation doesn't show which way it moves a threshold.", "threshold_shift_of_all_cells_V": {"mean": -0.096, "standard_error": 0.072, "cells": 127, "mean_from_the_stack_with_no_layer": 0.116}, "r2SCAN": {"vacuum_step_hafnia_less_silica_eV": -1.273, "slab_gap_eV": 4.368, "highest_filled_state_shares": {"Si": 0.01, "O": 0.96, "Hf": 0.02, "Dy": 0.01}, "lowest_empty_state_shares": {"Si": 0.0, "O": 0.39, "Hf": 0.61, "Dy": 0.0}, "threshold_shift_V": 0.584, "largest_force_left_eV_per_angstrom": 0.103, "dopants": {"Dy": {"effective_coordination_number": 4.72, "oxygen_bond_angstrom": 2.23, "share_of_its_oxygens_on_Si": 0.39, "share_of_its_oxygens_on_Hf": 0.61}}, "Si_O_Si_bridges": 43, "oxygens_on_one_Si": 9, "O_O_bonds": 0}, "structure_from_the_learned_potentials": {"cell_angstrom": [10.5, 10.5, 28.0], "elements": "Si O O O O O O O O O Si O Si O O Si Si Si O O O O Si O O O O O Si O O Si O O O Si Si O O O O O O O O Si O Si O O Si Si Si O Si Si Si Si O O Si O O Si O O O Si O O Si O O O Hf Hf Hf O O Hf Hf O O O O Hf O O O Hf O O Hf O O O Hf O O Hf Hf Hf O Hf O O O O Hf O Hf O O O Hf Hf O O O O Hf O Hf O Hf O O O O Hf O O O O O O O Hf O O O O Hf Hf Dy Dy O O O Dy O Dy O O", "tags": "1011111110001011000010010010010011111100010010001011111110001100110001112112111111112222111212121212212112212222211121222121221212221121112112221111111111", "positions_angstrom": [[6.857, 4.601, 11.746], [1.604, 3.578, 8.653], [9.11, 1.54, 9.676], [0.462, 2.758, 10.962], [8.377, 4.48, 11.113], [8.091, 9.68, 9.871], [4.915, 1.286, 13.173], [5.863, 4.768, 10.443], [5.596, 9.31, 10.613], [5.848, 6.997, 9.015], [1.526, 3.075, 7.119], [8.261, 9.441, 5.388], [6.529, 1.668, 12.888], [1.726, 1.472, 7.054], [9.7, 6.718, 11.89], [0.616, 7.624, 11.767], [8.939, 3.014, 6.034], [4.393, 4.19, 7.061], [9.164, 0.213, 7.511], [5.529, 4.785, 6.003], [4.032, 0.901, 10.628], [5.599, 0.946, 6.217], [9.341, 0.075, 5.894], [0.692, 8.537, 13.065], [7.541, 5.536, 7.573], [2.897, 3.779, 6.456], [3.177, 3.643, 14.988], [0.413, 10.182, 5.632], [8.28, 0.438, 8.832], [2.203, 6.242, 14.915], [4.138, 5.215, 8.294], [7.196, 8.347, 6.02], [0.151, 5.198, 9.997], [9.784, 6.664, 15.206], [0.916, 0.36, 10.039], [10.288, 1.298, 10.785], [1.453, 9.441, 9.519], [6.956, 5.813, 12.786], [1.435, 9.415, 7.872], [3.192, 10.084, 5.984], [8.231, 4.339, 5.331], [9.816, 0.757, 12.192], [5.116, 2.912, 7.757], [6.744, 0.899, 8.547], [8.454, 6.719, 9.688], [7.1, 5.345, 6.013], [7.702, 2.66, 7.058], [7.386, 6.855, 8.516], [2.972, 9.163, 10.039], [7.171, 6.848, 5.333], [1.152, 3.922, 10.137], [4.941, 5.797, 9.586], [3.7, 1.133, 12.163], [6.48, 3.216, 12.455], [4.36, 9.958, 9.819], [9.273, 5.711, 10.627], [7.103, 9.724, 11.186], [1.708, 10.411, 6.615], [7.702, 8.119, 7.55], [9.097, 1.572, 5.243], [3.432, 5.189, 14.59], [3.765, 5.228, 12.985], [4.488, 10.1, 8.213], [6.295, 1.896, 7.355], [0.599, 8.278, 10.282], [2.339, 1.154, 12.889], [5.653, 8.899, 6.038], [4.717, 10.113, 6.604], [10.487, 3.394, 6.545], [2.514, 4.252, 10.938], [3.007, 5.614, 11.65], [3.9, 6.45, 10.609], [4.679, 6.029, 22.757], [1.395, 6.031, 19.046], [5.281, 5.988, 17.089], [6.118, 9.532, 21.23], [10.257, 2.561, 17.213], [4.792, 5.811, 15.229], [6.419, 4.172, 17.082], [7.633, 0.746, 18.524], [2.297, 7.905, 18.639], [3.704, 1.227, 16.81], [6.361, 2.556, 19.124], [6.373, 6.015, 19.057], [2.237, 6.031, 22.706], [0.867, 2.531, 21.225], [9.93, 9.531, 22.757], [5.003, 0.782, 20.939], [3.97, 4.507, 17.642], [5.067, 2.62, 17.566], [8.893, 6.28, 18.316], [10.252, 7.781, 20.942], [1.418, 8.105, 14.939], [5.004, 7.78, 20.944], [0.898, 7.835, 17.082], [10.253, 4.282, 20.941], [10.377, 9.775, 17.286], [2.237, 2.531, 22.698], [2.924, 9.269, 15.406], [8.783, 4.279, 22.334], [6.12, 2.531, 21.235], [7.792, 4.292, 18.534], [9.93, 6.03, 22.757], [7.475, 7.82, 18.626], [3.531, 9.626, 18.598], [5.003, 4.28, 20.943], [2.279, 0.778, 20.743], [8.82, 2.519, 18.751], [0.868, 6.032, 21.231], [2.237, 9.534, 22.704], [3.531, 4.278, 22.331], [7.488, 2.534, 22.713], [7.531, 4.276, 20.75], [6.199, 0.874, 17.164], [2.327, 4.177, 18.667], [10.314, 5.865, 16.906], [7.531, 0.786, 20.75], [1.052, 2.535, 19.042], [7.53, 7.78, 20.749], [4.678, 9.53, 22.754], [3.531, 0.779, 22.329], [6.438, 7.762, 16.883], [6.117, 6.03, 21.233], [8.798, 9.349, 18.437], [3.532, 7.779, 22.332], [7.488, 9.534, 22.704], [6.364, 9.52, 19.111], [2.281, 4.282, 20.744], [1.049, 9.589, 19.078], [8.782, 7.78, 22.333], [9.931, 2.529, 22.754], [10.252, 0.78, 20.939], [3.839, 7.295, 17.608], [1.103, 4.238, 17.071], [4.678, 2.528, 22.757], [3.638, 2.484, 19.029], [1.167, 0.854, 17.121], [2.518, 0.846, 18.632], [7.488, 6.032, 22.706], [9.09, 4.219, 16.89], [9.048, 0.834, 16.916], [2.28, 7.78, 20.748], [0.868, 9.531, 21.229], [8.783, 0.78, 22.333], [9.402, 0.763, 14.257], [8.279, 7.192, 13.607], [1.749, 6.527, 11.962], [10.322, 9.483, 15.32], [0.186, 2.238, 15.193], [4.755, 9.524, 16.851], [7.36, 1.347, 14.186], [2.317, 1.708, 15.084], [7.592, 8.852, 12.439], [6.922, 0.787, 11.596]]}, "structure_after_r2SCAN": {"cell_angstrom": [10.5, 10.5, 28.0], "elements": "Si O O O O O O O O O Si O Si O O Si Si Si O O O O Si O O O O O Si O O Si O O O Si Si O O O O O O O O Si O Si O O Si Si Si O Si Si Si Si O O Si O O Si O O O Si O O Si O O O Hf Hf Hf O O Hf Hf O O O O Hf O O O Hf O O Hf O O O Hf O O Hf Hf Hf O Hf O O O O Hf O Hf O O O Hf Hf O O O O Hf O Hf O Hf O O O O Hf O O O O O O O Hf O O O O Hf Hf Dy Dy O O O Dy O Dy O O", "tags": "1011111110001011000010010010010011111100010010001011111110001100110001112112111111112222111212121212212112212222211121222121221212221121112112221111111111", "positions_angstrom": [[6.826, 4.68, 11.731], [1.604, 3.578, 8.653], [9.096, 1.583, 9.63], [0.439, 2.8, 10.946], [8.34, 4.488, 11.1], [8.058, 9.726, 9.909], [4.74, 1.49, 13.065], [5.824, 4.771, 10.433], [5.532, 9.386, 10.628], [5.848, 6.997, 9.015], [1.526, 3.075, 7.119], [8.261, 9.441, 5.388], [6.369, 1.779, 12.849], [1.726, 1.472, 7.054], [9.661, 6.72, 11.871], [0.52, 7.695, 11.726], [8.939, 3.014, 6.034], [4.393, 4.19, 7.061], [9.164, 0.213, 7.511], [5.529, 4.785, 6.003], [3.899, 0.951, 10.568], [5.599, 0.946, 6.217], [9.341, 0.075, 5.894], [0.479, 8.618, 13.017], [7.541, 5.536, 7.573], [2.897, 3.779, 6.456], [3.012, 3.875, 15.07], [0.413, 10.182, 5.632], [8.28, 0.438, 8.832], [2.041, 6.497, 14.836], [4.138, 5.215, 8.294], [7.196, 8.347, 6.02], [0.114, 5.22, 9.957], [9.666, 6.952, 15.203], [0.886, 0.399, 10.03], [10.253, 1.348, 10.758], [1.407, 9.473, 9.511], [6.927, 5.952, 12.686], [1.435, 9.415, 7.872], [3.192, 10.084, 5.984], [8.231, 4.339, 5.331], [9.716, 0.836, 12.149], [5.116, 2.912, 7.757], [6.744, 0.899, 8.547], [8.446, 6.739, 9.686], [7.1, 5.345, 6.013], [7.702, 2.66, 7.058], [7.386, 6.855, 8.516], [2.918, 9.178, 10.045], [7.171, 6.848, 5.333], [1.128, 3.961, 10.116], [4.923, 5.813, 9.581], [3.527, 1.28, 12.075], [6.446, 3.344, 12.518], [4.292, 9.992, 9.813], [9.244, 5.711, 10.616], [7.024, 9.85, 11.183], [1.708, 10.411, 6.615], [7.702, 8.119, 7.55], [9.097, 1.572, 5.243], [3.252, 5.409, 14.576], [3.636, 5.321, 12.989], [4.488, 10.1, 8.213], [6.295, 1.896, 7.355], [0.498, 8.334, 10.238], [2.174, 1.342, 12.814], [5.653, 8.899, 6.038], [4.717, 10.113, 6.604], [10.487, 3.394, 6.545], [2.466, 4.337, 10.929], [2.948, 5.715, 11.621], [3.891, 6.5, 10.588], [4.356, 6.389, 22.66], [1.048, 6.375, 18.923], [5.005, 6.366, 17.039], [5.795, 9.892, 21.133], [9.96, 2.894, 17.092], [4.596, 6.082, 15.182], [6.134, 4.527, 16.987], [7.33, 1.095, 18.41], [2.02, 8.271, 18.565], [3.416, 1.524, 16.749], [6.034, 2.924, 19.021], [6.065, 6.374, 18.972], [1.915, 6.391, 22.608], [0.545, 2.891, 21.128], [9.607, 9.891, 22.66], [4.68, 1.142, 20.842], [3.703, 4.925, 17.662], [4.75, 2.993, 17.448], [8.588, 6.628, 18.277], [9.929, 8.141, 20.845], [1.211, 8.34, 14.907], [4.682, 8.14, 20.846], [0.651, 8.174, 17.022], [9.931, 4.642, 20.844], [10.094, 10.101, 17.19], [1.915, 2.892, 22.601], [2.652, 9.598, 15.35], [8.461, 4.64, 22.237], [5.798, 2.891, 21.138], [7.482, 4.633, 18.445], [9.607, 6.391, 22.659], [7.187, 8.179, 18.547], [3.226, 9.979, 18.552], [4.681, 4.64, 20.845], [1.956, 1.139, 20.646], [8.502, 2.85, 18.634], [0.546, 6.392, 21.134], [1.915, 9.895, 22.606], [3.208, 4.639, 22.234], [7.166, 2.894, 22.616], [7.209, 4.637, 20.653], [5.912, 1.254, 17.062], [2.025, 4.515, 18.582], [10.084, 6.194, 16.951], [7.208, 1.146, 20.653], [0.735, 2.869, 18.945], [7.208, 8.141, 20.652], [4.356, 9.89, 22.657], [3.209, 1.139, 22.231], [6.159, 8.121, 16.815], [5.795, 6.39, 21.135], [8.5, 9.691, 18.331], [3.21, 8.139, 22.235], [7.165, 9.894, 22.606], [6.046, 9.879, 19.003], [1.958, 4.643, 20.647], [0.738, 9.941, 18.982], [8.46, 8.14, 22.236], [9.609, 2.89, 22.657], [9.929, 1.14, 20.842], [3.556, 7.681, 17.519], [0.839, 4.552, 16.97], [4.356, 2.888, 22.66], [3.321, 2.838, 18.912], [0.883, 1.18, 17.008], [2.211, 1.194, 18.538], [7.166, 6.392, 22.608], [8.825, 4.581, 16.842], [8.775, 1.156, 16.811], [1.958, 8.141, 20.651], [0.546, 9.891, 21.132], [8.461, 1.14, 22.236], [9.199, 0.978, 14.183], [8.237, 7.348, 13.522], [1.721, 6.679, 11.893], [10.102, 9.754, 15.234], [-0.07, 2.537, 15.083], [4.485, 9.874, 16.814], [7.118, 1.368, 14.171], [2.058, 1.944, 15.007], [7.515, 9.03, 12.462], [6.801, 0.923, 11.547]]}, "notes_on_the_results": {"known_limit": "Where our DFT code holds a lanthanide's 4f shell in the core, it uses pslibrary's PAW files with an added f projector. That projector was set by agreement with VASP, so a repeat in VASP isn't wholly independent. "}, "run_times": ["melt and quench of 2 cells with the learned potential PET-MAD, 64 runs (154 atoms): 2,453 to 8,651 s each on 4 vCPUs (AMD EPYC, Intel Xeon).", "r²SCAN relaxation in our DFT code, 128 runs (154 atoms): 119 to 1,497 s each on 16 vCPUs (AMD EPYC, Intel Xeon).", "HSE06 single point in our DFT code, 4 runs (154 atoms): 420 to 805 s each on 16 vCPUs (AMD EPYC, Intel Xeon)."]}